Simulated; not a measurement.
{"formula": "CuWO4", "space_group": "P-1", "property": "the elastic constants, and the bulk, shear and Young's moduli, in a hybrid", "method": {"name": "small strains in a hybrid, starting from the crystal as relaxed in B3LYP", "program": "dft", "run_in": "B3LYP", "as_run": ["The DFT code strained the relaxed crystal in B3LYP. Its stresses aren't corrected for its coarse k-mesh, since we make no such correction for a magnetic insulator."], "by_quantity": ["bulk modulus: B3LYP, Hill's mean"], "in_general": "The crystal is strained slightly along each independent direction, in the hybrid that relaxed it and its own magnetic order. Each cell's atoms are relaxed on a coarse k-mesh, and r²SCAN's change of stress on a fine one corrects for that, except in a magnetic or correlated insulator, or where a strain nearly closes r²SCAN's gap. The moduli are Hill's means at 0 K. The DFT code relaxes the crystal and each strained cell's atoms, and gives the stresses. Our own scripts combine them and fit the constants."}, "notes": ["The DFT code strained the relaxed crystal in B3LYP. Its stresses aren't corrected for its coarse k-mesh, since we make no such correction for a magnetic insulator."], "caution": "Some of these results are doubtful; see the notes after them.", "structure": {"cell": {"a": 4.891, "b": 4.931, "c": 6.092, "alpha": 86.72, "beta": 78.59, "gamma": 85.21}, "sites": [["Cu", "2i", 0.0094, 0.2474, 0.3466], ["W", "2i", 0.4745, 0.2606, 0.8332], ["O", "2i", 0.2315, 0.8969, 0.3768], ["O", "2i", 0.2577, 0.4385, 0.6649], ["O", "2i", 0.2904, 0.9611, 0.919], ["O", "2i", 0.2917, 0.4296, 0.1247]], "relaxed_in": "B3LYP", "starting_structure": "a measured one from the Crystallography Open Database"}, "values": {"bulk_modulus_in_GPa": 82, "shear_modulus_in_GPa": 46, "Young's_modulus_in_GPa": 116}, "notes_on_the_results": {"notes": ["Elastic constants in GPa (atoms relaxed under strains of about 1%, x along a and y in the plane of a and b): C₁₁ = 158, C₁₂ = 89.1, C₁₃ = 86.6, C₂₂ = 247, C₂₃ = 93.5, C₃₃ = 168, C₄₄ = 72.9, C₅₅ = 55.3, C₆₆ = 65.9, C₁₄ = −8.6, C₁₅ = −59.7, C₁₆ = −41.8, C₂₄ = −22.4, C₂₅ = −20.0, C₂₆ = −55.0, C₃₄ = −37.3, C₃₅ = −58.1, C₃₆ = −12.8, C₄₅ = 0.7, C₄₆ = −0.7, C₅₆ = −3.4.", "A polycrystal, by Hill's mean: bulk modulus 81.5 GPa, shear modulus 46.1 GPa, Young's modulus 116 GPa, Poisson's ratio 0.26. The crystal is so anisotropic that the mean is only a rough guide, since Reuss's and Voigt's bounds put the bulk modulus between 39.5 and 124 GPa and the shear modulus between 33.2 and 59.1 GPa."]}, "run_times": {"this_calculation": ["B3LYP relaxation in a fixed cell for the elastic constants, 13 runs (24 atoms, 18 k-points, spin-polarised): from 69 s (6 steps) to 6.0 min (7 steps) on 16 vCPUs, summing to 27 min."]}}